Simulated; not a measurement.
{"conductor": "Mo (bcc)", "boundary": "Σ3 (33-2)/(-1 -1 14)[1-10] asymmetric tilt boundary", "disorientation_deg": 60.0, "series": ["The resistance of grain boundaries in Mo (bcc): the misorientation of the (111) twin, on other planes through [1-10]", "The resistance of the Σ3 (33-2)/(-1 -1 14)[1-10] asymmetric tilt boundary in cubic conductors"], "method": "Landauer transmission at zero bias between two semi-infinite perfect crystals, from plane-wave PAW DFT in our DFT code, in r²SCAN, PBEsol and LAK (the meta-GGA of Lebeda, Aschebrock and Kümmel), all on one structure. The junction's potential comes from a slab of 219 atoms, with about 15 Å or more of each crystal, k-points that span 38 Å or more, a Gaussian smearing of 0.1 eV and no search for lower electronic states. Each crystal's potential comes from a bulk run of its own. The plane waves fade out smoothly around 450 eV in r²SCAN, 300 eV in PBEsol and 570 eV in LAK. The conductance per area, G, is averaged over the electrons' energies at 300 K, with the atoms at rest, and is summed over 320 inequivalent k-points in r²SCAN, which the program refined. With G₁ and G₂ the perfect crystals' ballistic conductances, the specific resistance is 1/G − (1/G₁ + 1/G₂)/2, a formula that takes the arriving electrons' directions to be randomised. 1 fΩ m² is 10⁻¹⁵ Ω m². In r²SCAN, PBEsol and LAK we left out the program's second self-consistent run, at 300 K and on refined k-points.", "structure_found_by": "The clean boundary is flat, ordered and at 0 K. 1,428 trials on interatomic potentials, ranked by the learned potential PET-MAD, proposed its forms. r²SCAN relaxed the best in a periodic bicrystal, whose boundaries are about 13 Å apart, and this is the lowest that ended soundly, or the simplest that ties with it. It was then set between two perfect crystals at r²SCAN's lattice, which were held at the offset of that bicrystal's grains, and r²SCAN relaxed the 19 Å between them again, in a slab with about 7 Å or more of each.", "tests": "On 15 ordered grain boundaries in 11 conductors, 25 Å of each crystal in the slab changed the resistance by at most 0.5%. Relaxing a region about 10 Å thicker around each of those boundaries changed its resistance by at most 2%. As a second code, SIESTA with TBtrans repeated 200 of our smaller ordered boundaries in PBEsol, on the same structures and by the same formula. Of those, 95 had a guest, and 183 were drawn at random. It gave no result on 2 more. Our DFT code's whole resistance differed from SIESTA's by a median 1.3%, and by at most 20%.", "lab_check": "This method missed its lab check. As a share of what measured polycrystals show for each boundary crossed, which is itself uncertain by up to twofold, the median resistance of clean coincidence boundaries was about 90% in Al, 20% in Cu and 20% in Ni. Against less certain measurements it was about 50% in Au and 80% in Mo. Aluminium's coherent twin resisted 9 times as much as in its one measurement, in each of two programs. Earlier studies by this method missed too, as real boundaries in bulk metals resisted more than the calculated ones.", "doubts": ["Some of these results are doubtful; see the notes after them."], "results": {"r²SCAN": {"specific_resistance_fOhm_m2": 0.858, "conductance_per_fOhm_m2": 0.5962, "perfect_crystal's_ballistic_conductance_per_fOhm_m2": {"lower grain": 1.21, "upper grain": 1.24}, "percent_of_channels_reflected": {"lower grain": 50.5, "upper grain": 51.8}, "percent_that_must_reflect_for_want_of_a_channel_at_the_same_wavevector_of_this_cell": {"lower grain": 7.0, "upper grain": 9.0}, "program's_estimate_of_the_k_sum's_error_in_the_conductance_percent": 0.7}, "PBEsol": {"specific_resistance_fOhm_m2": 0.83, "conductance_per_fOhm_m2": 0.6157, "perfect_crystal's_ballistic_conductance_per_fOhm_m2": {"lower grain": 1.25, "upper grain": 1.27}, "percent_of_channels_reflected": {"lower grain": 50.6, "upper grain": 51.6}, "percent_that_must_reflect_for_want_of_a_channel_at_the_same_wavevector_of_this_cell": {"lower grain": 7.0, "upper grain": 9.0}, "program's_estimate_of_the_k_sum's_error_in_the_conductance_percent": 0.7}, "LAK": {"specific_resistance_fOhm_m2": 0.897, "conductance_per_fOhm_m2": 0.5723, "perfect_crystal's_ballistic_conductance_per_fOhm_m2": {"lower grain": 1.16, "upper grain": 1.19}, "percent_of_channels_reflected": {"lower grain": 50.6, "upper grain": 52.1}, "percent_that_must_reflect_for_want_of_a_channel_at_the_same_wavevector_of_this_cell": {"lower grain": 6.0, "upper grain": 9.0}, "program's_estimate_of_the_k_sum's_error_in_the_conductance_percent": 0.8}}, "range_across_methods_as_percent_of_their_mean": 7.7, "resistivity_that_one_such_boundary_across_a_line_every_10_nm_would_add_uOhm_cm": {"r²SCAN": 8.58, "PBEsol": 8.3, "LAK": 8.97}, "copper_calculated_likewise": {"boundary": "Σ5 (210)[001] symmetric tilt boundary", "specific_resistance_fOhm_m2": {"r²SCAN": 0.142, "PBEsol": 0.14, "LAK": 0.146}, "this_boundary's_over_that": {"r²SCAN": 6.0, "PBEsol": 5.9, "LAK": 6.1}}, "the_boundary": {"about": "In r²SCAN, for the clean boundary in the periodic bicrystal. A bond joins atoms within 3.8 Å. An atom is disturbed if its neighbours lie, as a root mean square, over a tenth of the shortest bond from their places in either grain.", "lattice_constants_A": [3.151, 3.151, 3.151], "energy_J_m2": 1.291, "excess_volume_A3_per_A2": 0.14, "repeat's_area_A2": 69.8, "the_boundary's_plane_is": "no mirror or glide plane", "disturbed_atoms_per_nm2": 28.6, "net_bonds_missing_per_nm2": 11.5, "shortest_distances_A": {"bicrystal": {"Mo–Mo": 2.47}, "bulk": {"Mo–Mo": 2.73}}}, "its_electrons": {"method": "r²SCAN", "percent_reflected_at_0.15_eV_below_the_Fermi_level_at_it_and_0.15_eV_above": [51, 51, 51], "least_and_most_Bader_charge_e": {"between_the_crystals": {"Mo": [-0.13, 0.06]}, "in_the_lower_crystal": {"Mo": 0.01}}}, "structure": {"repeat_in_the_plane_A": [[4.4559, 0.0, 0.0], [0.0, 15.6749, 0.0]], "lower_crystal": {"fills_the_heights_below_A": 4.053, "vectors_A": [[-4.4559, 0.0, 0.0], [0.0, -5.225, 0.0], [2.2279, 1.425, 0.6717]], "atoms_A": [["Mo", 2.228, 5.225, 7.076]]}, "atoms_between_A": [["Mo", 2.228, 15.207, 4.392], ["Mo", 2.228, 9.981, 4.392], ["Mo", 2.228, 4.755, 4.393], ["Mo", 0.0, 0.949, 5.069], ["Mo", 0.0, 11.398, 5.071], ["Mo", 0.0, 6.177, 5.069], ["Mo", 2.228, 2.376, 5.73], ["Mo", 2.228, 12.827, 5.733], ["Mo", 2.228, 7.601, 5.733], ["Mo", 0.0, 3.802, 6.406], ["Mo", 0.0, 14.247, 6.404], ["Mo", 0.0, 9.025, 6.406], ["Mo", 2.228, 5.225, 7.077], ["Mo", 2.228, -0.006, 7.081], ["Mo", 2.228, 10.449, 7.083], ["Mo", 0.0, 6.648, 7.748], ["Mo", 0.0, 11.879, 7.747], ["Mo", 0.0, 1.426, 7.749], ["Mo", 2.228, 8.077, 8.416], ["Mo", 2.228, 2.852, 8.42], ["Mo", 2.228, 13.294, 8.426], ["Mo", 0.0, 9.506, 9.083], ["Mo", 0.0, 4.267, 9.093], ["Mo", 0.0, 14.726, 9.092], ["Mo", 2.228, 0.482, 9.745], ["Mo", 2.228, 5.702, 9.765], ["Mo", 2.228, 10.921, 9.775], ["Mo", 0.0, 7.122, 10.397], ["Mo", 0.0, 1.9, 10.441], ["Mo", 0.0, 12.352, 10.443], ["Mo", 2.228, 13.756, 11.085], ["Mo", 2.228, 3.323, 11.104], ["Mo", 2.228, 8.56, 11.108], ["Mo", 0.0, 10.028, 11.763], ["Mo", 0.0, 15.209, 11.779], ["Mo", 0.0, 4.73, 11.784], ["Mo", 2.228, 1.013, 12.407], ["Mo", 2.228, 6.135, 12.449], ["Mo", 2.228, 11.38, 12.486], ["Mo", 0.0, 7.811, 12.961], ["Mo", 0.0, 2.354, 13.139], ["Mo", 0.0, 12.773, 13.141], ["Mo", 2.228, 14.503, 13.63], ["Mo", 2.228, 3.703, 13.858], ["Mo", 0.0, 5.712, 14.297], ["Mo", 2.228, 8.066, 14.41], ["Mo", 0.0, 10.316, 14.558], ["Mo", 2.228, 12.426, 14.969], ["Mo", 0.0, 14.737, 15.084], ["Mo", 2.228, 1.308, 15.222], ["Mo", 0.0, 3.478, 15.605], ["Mo", 2.228, 5.709, 15.764], ["Mo", 0.0, 7.917, 15.945], ["Mo", 2.228, 10.107, 16.132], ["Mo", 0.0, 12.342, 16.39], ["Mo", 2.228, 14.576, 16.611], ["Mo", 0.0, 1.11, 16.768], ["Mo", 2.228, 3.309, 17.066], ["Mo", 0.0, 5.537, 17.336], ["Mo", 2.228, 7.758, 17.515], ["Mo", 0.0, 9.964, 17.734], ["Mo", 2.228, 12.181, 17.982], ["Mo", 0.0, 14.409, 18.18], ["Mo", 2.228, 0.947, 18.396], ["Mo", 0.0, 3.152, 18.652], ["Mo", 2.228, 5.376, 18.871], ["Mo", 0.0, 7.604, 19.084], ["Mo", 2.228, 9.815, 19.286], ["Mo", 0.0, 12.028, 19.517], ["Mo", 2.228, 14.247, 19.741], ["Mo", 0.0, 0.784, 19.938], ["Mo", 2.228, 2.996, 20.196], ["Mo", 0.0, 5.217, 20.437], ["Mo", 2.228, 7.437, 20.649], ["Mo", 0.0, 9.653, 20.875], ["Mo", 2.228, 11.873, 21.101], ["Mo", 0.0, 14.09, 21.316], ["Mo", 2.228, 0.63, 21.546], ["Mo", 0.0, 2.85, 21.779], ["Mo", 2.228, 5.066, 21.999], ["Mo", 0.0, 7.283, 22.222], ["Mo", 2.228, 9.499, 22.441], ["Mo", 0.0, 11.714, 22.655], ["Mo", 2.228, 13.927, 22.879], ["Mo", 0.0, 0.467, 23.095], ["Mo", 2.228, 2.686, 23.327]], "upper_crystal": {"fills_the_heights_above_A": 23.447, "vectors_A": [[4.4559, 0.0, 0.0], [0.0, 15.6749, 0.0], [-2.2279, 2.2167, 0.2239]], "atoms_A": [["Mo", 0.0, 5.222, 20.424]]}}, "notes_on_the_results": {"doubts": ["In the transmission's longer slab r²SCAN leaves a force of 0.13 eV/Å on a relaxed atom."]}, "run_times": ["r²SCAN relaxation between two leads, in our DFT code (147 atoms): 17 s on one H200.", "r²SCAN transmission in our DFT code (219 atoms): 9,578 s on 32 vCPUs (Intel Xeon).", "PBEsol transmission in our DFT code (219 atoms): 10,377 s on 32 vCPUs (Intel Xeon).", "LAK transmission in our DFT code (219 atoms): 10,681 s on 32 vCPUs (AMD EPYC)."]}